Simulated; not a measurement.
{"material": "amorphous SiO₂/largely crystalline HfO₂ with an oxide layer of 75% Pb and 25% Sm", "family": "dipole layers between amorphous silica and largely crystalline hafnia", "design": {"dopant": "Pb", "codopant": "Sm", "share": 25}, "added_cations_1e14_per_cm2": {"Pb": 5.44, "Sm": 1.81}, "method": "Learned potentials made this structure. NEP89 quenched the two films, and PET-MAD relaxed them, and then, with every mass set to 25 u, melted the middle of the stack at 5000 K, held it at 3200 K for 4.5 ps, cooled it to 1400 K in 9 ps and then to 100 K, and relaxed it. r²SCAN in our DFT code at 500 eV (PAW, Γ point, dipole correction) then relaxed it for up to 12 steps, towards 0.12 eV/Å. Atoms tagged 0 stayed where the potentials put them, and those tagged 2 moved as one body. The undoped stacks' and crystalline oxides' values were calculated beforehand in our DFT code, with the same PAW files. A threshold shift is the vacuum step of a blank, which is the same stack with a layer of HfO₂, less this stack's. The learned potential is poor for open 4f shells, so it melted Y in place of Sm, and only the DFT relaxation tells the two apart. There Sm is trivalent, with its 4f electrons held in the core, so their levels are left out of the gap.", "check_against_measurements": "This method missed its check: for six elements, differences between mean shifts were 0.32 V off, where 0.25 was allowed and predicting no change gives 0.44. That supports a large change's direction, and not its size. The other quantities are unchecked. No measured shift was compared for Pb. No measured shift was compared for Sm.", "limits": "There is no silicon channel, gate metal or fixed charge, and the layer was put at the interface by hand. The potentials have no explicit long-range electrostatics. PET-MAD's energies favour large dipoles more than r²SCAN's do, so it probably exaggerates differences between layers. The slab's free faces can set its gap. The melt's height is fixed by an assumed volume for each oxide, which the added thickness mostly repeats.", "note": "This is one small glass. Its step scatters from glass to glass by 0.6 to 1.2 V, depending on the layer, so only the mean of many is a prediction. A state's shares are as our DFT code divides it among the atoms, and another division would give other shares.", "caution": "Some of these results are doubtful; see the notes after them.", "zero_of_the_shifts": "The blank only adds HfO₂ to HfO₂, which should shift nothing, yet its vacuum step lies 0.26 ± 0.05 V from that of the stack with no layer, for an unknown cause. So the zero of these shifts is unsure by about that much, and those from the blank were mostly more negative than the measured ones.", "threshold_shift_of_all_cells_V": {"mean": -0.701, "standard_error": 0.072, "cells": 126, "mean_from_the_stack_with_no_layer": -0.436}, "r2SCAN": {"vacuum_step_hafnia_less_silica_eV": -0.441, "slab_gap_eV": 3.263, "highest_filled_state_shares": {"O": 0.73, "Si": 0.0, "Hf": 0.06, "Pb": 0.21, "Sm": 0.0}, "lowest_empty_state_shares": {"O": 0.38, "Si": 0.01, "Hf": 0.05, "Pb": 0.55, "Sm": 0.01}, "threshold_shift_V": -0.848, "largest_force_left_eV_per_angstrom": 0.086, "dopants": {"Pb": {"effective_coordination_number": 3.2, "oxygen_bond_angstrom": 2.304, "share_of_its_oxygens_on_Si": 0.56, "share_of_its_oxygens_on_Hf": 0.44}, "Sm": {"effective_coordination_number": 5.31, "oxygen_bond_angstrom": 2.296, "share_of_its_oxygens_on_Si": 0.45, "share_of_its_oxygens_on_Hf": 0.73}}, "Si_O_Si_bridges": 42, "oxygens_on_one_Si": 13, "O_O_bonds": 0}, "structure_from_the_learned_potentials": {"cell_angstrom": [10.5, 10.5, 30.0], "elements": "O O O Si O Si Si Si Si O O O Si O O Si O O Si O Si O O Si O Si O Si O Si O O O O O Si O O Si O Si O O O O O O Si O O O O O O O Si O Si Si Si Si O Si O O O O O Si O O O O Hf O Hf Hf O O O O O O O O O Hf Hf O O O Hf O Hf O O O O Hf O Hf O O O Hf O Hf Hf O O O O Hf Hf Hf O Hf Hf O Hf O O O Hf Hf Hf O O O Hf O Hf O O O O O O O O Hf O O O O O Pb Pb Sm O Pb O Pb O O Pb O O O Pb Sm", "tags": "10100111100101111100001100001000111111010101001000010001111010110101010022122122122221112121112222212211211121221221111211112212122111212111122211111111111111111", "positions_angstrom": [[1.084, 6.372, 13.058], [8.64, 5.703, 7.766], [2.037, 9.761, 9.413], [5.654, 4.928, 6.956], [6.681, 10.021, 9.066], [6.231, 1.096, 9.378], [0.248, 6.382, 17.41], [0.73, 7.325, 11.83], [1.263, 4.625, 9.368], [6.353, 4.644, 8.403], [8.553, 8.902, 7.648], [0.619, 3.089, 12.442], [1.719, 0.686, 8.747], [5.45, 3.644, 15.227], [9.885, 6.756, 11.09], [9.541, 9.729, 11.84], [2.291, 4.403, 10.686], [2.801, 2.15, 11.819], [2.967, 1.622, 6.178], [2.766, 3.223, 5.867], [8.082, 9.222, 9.145], [2.188, 3.916, 8.236], [7.792, 7.678, 9.698], [1.482, 2.892, 11.044], [8.873, 7.211, 5.619], [7.969, 4.474, 8.613], [9.904, 9.843, 5.607], [2.728, 4.519, 6.82], [3.897, 10.318, 12.34], [0.227, 0.651, 6.148], [0.451, 7.987, 6.988], [4.494, 1.259, 5.684], [1.457, 6.38, 18.604], [9.139, 9.795, 10.245], [8.182, 4.962, 10.157], [2.713, 8.339, 9.616], [1.368, 1.63, 9.98], [7.389, 6.614, 12.009], [8.563, 2.838, 6.225], [4.996, 2.243, 12.989], [8.208, 5.837, 6.195], [7.412, 1.94, 10.05], [2.876, 1.287, 7.772], [4.628, 4.924, 13.181], [8.455, 3.114, 7.839], [5.592, 3.574, 6.091], [0.45, 8.928, 12.093], [9.53, 8.482, 6.434], [0.432, 0.506, 7.763], [6.58, 5.996, 6.148], [1.726, 0.815, 5.486], [1.957, 7.387, 10.714], [4.114, 5.325, 7.082], [0.811, 6.047, 8.775], [7.326, 1.817, 5.81], [8.343, 6.532, 10.689], [4.947, 1.196, 10.416], [4.2, 1.361, 11.85], [4.532, 8.893, 11.861], [1.43, 6.865, 7.523], [4.448, 3.481, 13.972], [1.761, 5.754, 6.372], [7.15, 8.036, 12.831], [0.14, 3.703, 10.041], [8.563, 4.352, 5.539], [6.136, 8.989, 11.97], [5.712, 1.647, 7.923], [4.18, 8.551, 10.279], [5.797, 2.002, 6.352], [9.672, 0.743, 12.373], [2.737, 7.598, 8.153], [9.898, 2.016, 5.844], [8.23, 3.012, 22.701], [9.703, 10.011, 24.086], [9.67, 8.243, 20.479], [9.705, 3.012, 24.086], [1.866, 8.261, 22.982], [1.732, 3.233, 18.845], [0.499, 4.76, 24.453], [2.979, 6.511, 22.698], [0.25, 7.744, 16.593], [5.7, 6.513, 22.504], [8.558, 1.263, 24.514], [3.307, 4.762, 24.512], [8.228, 6.515, 22.702], [1.645, 4.864, 20.834], [5.466, 2.989, 20.418], [0.405, 2.957, 20.325], [0.498, 8.262, 24.456], [9.48, 6.364, 18.485], [5.699, 10.012, 22.505], [6.046, 2.967, 17.005], [4.312, 4.703, 20.699], [0.29, 10.065, 20.334], [0.452, 3.011, 22.498], [5.747, 1.261, 24.461], [2.981, 3.012, 22.697], [8.558, 8.264, 24.514], [4.453, 3.01, 24.088], [4.382, 1.344, 20.138], [7.116, 1.263, 22.99], [3.306, 1.262, 24.511], [0.283, 5.071, 16.448], [4.019, 6.532, 18.851], [7.118, 4.762, 22.988], [7.823, 4.479, 17.005], [2.978, 8.222, 19.285], [5.442, 10.04, 20.343], [0.45, 10.01, 22.499], [6.842, 6.419, 18.881], [0.45, 6.512, 22.499], [8.559, 4.764, 24.513], [9.336, 3.294, 16.678], [7.114, 8.263, 22.991], [1.868, 4.76, 22.982], [1.521, 1.22, 20.841], [0.214, 6.491, 20.445], [8.093, 1.201, 19.04], [6.943, 3.008, 19.001], [4.45, 10.011, 24.089], [5.237, 1.284, 16.973], [4.329, 8.25, 20.775], [1.477, 9.58, 18.704], [5.488, 6.524, 20.415], [1.867, 1.262, 22.982], [9.704, 6.512, 24.085], [6.818, 8.239, 20.833], [5.748, 4.761, 24.458], [9.588, 4.8, 20.545], [4.451, 6.51, 24.088], [5.702, 3.011, 22.504], [2.996, 4.742, 19.185], [8.02, 1.802, 16.954], [6.857, 4.784, 20.85], [3.306, 8.262, 24.51], [1.652, 8.163, 20.849], [0.498, 1.262, 24.453], [6.846, 1.271, 20.853], [9.43, 10.107, 18.526], [4.205, 9.628, 18.702], [8.067, 4.806, 19.154], [2.978, 10.012, 22.698], [8.227, 10.013, 22.701], [5.746, 8.262, 24.463], [4.035, 7.602, 12.706], [6.869, 10.106, 18.908], [0.328, 9.892, 16.817], [8.518, 2.708, 11.773], [1.06, 4.531, 14.243], [9.573, 3.115, 18.652], [4.294, 5.739, 11.176], [9.575, 1.268, 20.428], [4.751, 6.71, 14.728], [4.53, 3.618, 18.348], [10.303, 2.828, 14.976], [3.322, 1.169, 18.041], [6.62, 7.668, 14.283], [2.886, 3.407, 14.429], [8.516, 8.895, 12.785], [0.99, 1.264, 13.743], [8.066, 8.277, 19.033]]}, "structure_after_r2SCAN": {"cell_angstrom": [10.5, 10.5, 30.0], "elements": "O O O Si O Si Si Si Si O O O Si O O Si O O Si O Si O O Si O Si O Si O Si O O O O O Si O O Si O Si O O O O O O Si O O O O O O O Si O Si Si Si Si O Si O O O O O Si O O O O Hf O Hf Hf O O O O O O O O O Hf Hf O O O Hf O Hf O O O O Hf O Hf O O O Hf O Hf Hf O O O O Hf Hf Hf O Hf Hf O Hf O O O Hf Hf Hf O O O Hf O Hf O O O O O O O O Hf O O O O O Pb Pb Sm O Pb O Pb O O Pb O O O Pb Sm", "tags": "10100111100101111100001100001000111111010101001000010001111010110101010022122122122221112121112222212211211121221221111211112212122111212111122211111111111111111", "positions_angstrom": [[1.151, 6.391, 13.019], [8.64, 5.703, 7.766], [2.06, 9.762, 9.4], [5.654, 4.928, 6.956], [6.681, 10.021, 9.066], [6.277, 1.104, 9.363], [0.293, 6.096, 17.331], [0.773, 7.325, 11.791], [1.264, 4.627, 9.37], [6.353, 4.644, 8.403], [8.553, 8.902, 7.648], [0.695, 3.007, 12.407], [1.719, 0.686, 8.747], [5.548, 3.617, 15.172], [9.923, 6.747, 11.062], [9.572, 9.708, 11.808], [2.303, 4.419, 10.673], [2.922, 2.186, 11.73], [2.967, 1.622, 6.178], [2.766, 3.223, 5.867], [8.082, 9.222, 9.145], [2.188, 3.916, 8.236], [7.806, 7.677, 9.704], [1.556, 2.879, 11.022], [8.873, 7.211, 5.619], [7.969, 4.474, 8.613], [9.904, 9.843, 5.607], [2.728, 4.519, 6.82], [3.94, 10.293, 12.299], [0.227, 0.651, 6.148], [0.451, 7.987, 6.988], [4.494, 1.259, 5.684], [1.526, 6.112, 18.474], [9.156, 9.794, 10.222], [8.203, 4.967, 10.146], [2.748, 8.347, 9.602], [1.373, 1.612, 9.987], [7.428, 6.59, 12.009], [8.563, 2.838, 6.225], [5.092, 2.175, 12.973], [8.208, 5.837, 6.195], [7.469, 1.946, 10.014], [2.876, 1.287, 7.772], [4.641, 4.857, 13.125], [8.455, 3.114, 7.839], [5.592, 3.574, 6.091], [0.491, 8.926, 12.044], [9.53, 8.482, 6.434], [0.432, 0.506, 7.763], [6.58, 5.996, 6.148], [1.726, 0.815, 5.486], [2.001, 7.384, 10.687], [4.114, 5.325, 7.082], [0.811, 6.047, 8.775], [7.326, 1.817, 5.81], [8.375, 6.528, 10.683], [5.014, 1.182, 10.403], [4.274, 1.335, 11.828], [4.586, 8.874, 11.816], [1.43, 6.865, 7.523], [4.534, 3.416, 13.938], [1.761, 5.754, 6.372], [7.19, 8.015, 12.823], [0.158, 3.688, 10.034], [8.563, 4.352, 5.539], [6.189, 8.973, 11.951], [5.712, 1.647, 7.923], [4.228, 8.555, 10.234], [5.797, 2.002, 6.352], [9.704, 0.71, 12.357], [2.737, 7.598, 8.153], [9.898, 2.016, 5.844], [8.293, 2.695, 22.566], [9.767, 9.694, 23.95], [9.734, 7.945, 20.295], [9.768, 2.694, 23.95], [1.929, 7.944, 22.847], [1.79, 2.923, 18.709], [0.562, 4.442, 24.318], [3.042, 6.194, 22.562], [0.212, 7.452, 16.502], [5.763, 6.196, 22.368], [8.621, 0.945, 24.379], [3.37, 4.444, 24.376], [8.291, 6.197, 22.566], [1.708, 4.555, 20.694], [5.52, 2.68, 20.293], [0.476, 2.64, 20.198], [0.562, 7.945, 24.321], [9.543, 6.01, 18.398], [5.762, 9.694, 22.369], [6.102, 2.696, 16.871], [4.361, 4.385, 20.579], [0.353, 9.763, 20.2], [0.516, 2.693, 22.362], [5.811, 0.944, 24.325], [3.045, 2.694, 22.562], [8.622, 7.946, 24.379], [4.516, 2.693, 23.952], [4.452, 1.032, 19.973], [7.18, 0.945, 22.854], [3.369, 0.945, 24.376], [0.339, 4.779, 16.393], [4.082, 6.219, 18.727], [7.181, 4.445, 22.852], [7.911, 4.199, 16.883], [3.048, 7.912, 19.166], [5.518, 9.733, 20.198], [0.513, 9.693, 22.363], [6.878, 6.053, 18.757], [0.514, 6.195, 22.364], [8.623, 4.447, 24.378], [9.389, 2.988, 16.576], [7.178, 7.946, 22.856], [1.932, 4.443, 22.847], [1.592, 0.902, 20.693], [0.269, 6.184, 20.329], [8.168, 0.927, 18.919], [6.987, 2.702, 18.863], [4.513, 9.694, 23.953], [5.221, 1.064, 16.649], [4.382, 7.948, 20.653], [1.548, 9.262, 18.567], [5.546, 6.212, 20.287], [1.93, 0.945, 22.846], [9.767, 6.195, 23.95], [6.874, 7.936, 20.657], [5.811, 4.444, 24.323], [9.646, 4.481, 20.447], [4.514, 6.193, 23.953], [5.766, 2.693, 22.368], [3.056, 4.433, 19.063], [8.047, 1.525, 16.818], [6.911, 4.456, 20.728], [3.369, 7.944, 24.374], [1.71, 7.848, 20.721], [0.562, 0.945, 24.318], [6.909, 0.97, 20.722], [9.531, 9.885, 18.369], [4.283, 9.308, 18.548], [8.13, 4.475, 19.055], [3.041, 9.695, 22.563], [8.29, 9.695, 22.566], [5.81, 7.944, 24.328], [4.109, 7.561, 12.636], [6.911, 9.868, 18.738], [0.432, 9.607, 16.689], [8.644, 2.69, 11.727], [1.137, 4.471, 14.204], [9.618, 2.784, 18.55], [4.352, 5.696, 11.122], [9.633, 0.958, 20.33], [4.792, 6.663, 14.663], [4.589, 3.303, 18.23], [10.358, 2.611, 14.863], [3.394, 0.87, 17.883], [6.665, 7.648, 14.277], [2.986, 3.282, 14.409], [8.566, 8.855, 12.753], [1.079, 1.135, 13.684], [8.117, 7.975, 18.762]]}, "notes_on_the_results": {"known_limit": "Where our DFT code holds a lanthanide's 4f shell in the core, it uses pslibrary's PAW files with an added f projector. That projector was set by agreement with VASP, so a repeat in VASP isn't wholly independent. "}, "run_times": ["melt and quench of 2 cells with the learned potential PET-MAD, 64 runs (161 atoms): 2,015 to 6,331 s each on 4 vCPUs (AMD EPYC, Intel Xeon).", "r²SCAN relaxation in our DFT code, 127 runs (161 atoms): 126 to 974 s each on 16 vCPUs (AMD EPYC, Intel Xeon).", "HSE06 single point in our DFT code, 4 runs (161 atoms): 677 to 1,255 s each on 16 vCPUs (AMD EPYC, Intel Xeon)."]}